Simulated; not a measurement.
{"formula": "CuInSe2", "space_group": "I-42d", "property": "the electronic and static permittivities, Born charges and optical vibrations at Γ", "method": {"name": "the dielectric response, starting from the crystal as relaxed in PBE0", "program": "our DFT code", "as_run": ["Our DFT code calculated the response to a field and the vibrations at Γ by perturbation theory in PBE0, for the relaxed crystal. The force constants come from a coarser k-mesh than usual, on which soft polar vibrations come out too soft."], "in_general": "Perturbation theory gives the electronic permittivity and, except in most magnets, the Born charges. Where it can't take the ground state's functional, another stands in. Harmonic vibrations give the ions' part. Against measurements, r²SCAN's electronic permittivity was typically 5% off (HSE06's 2%), at worst 31% high or 66% low, and the top frequency 3%. Across 120 crystals, r²SCAN's static permittivity was typically 4% off below 20, and 21% above. Our DFT code gives the electrons' response and force constants. A repeat uses VASP. Our own scripts take slopes where runs give only forces or Berry phases, impose symmetry and sum rules, find the modes, and apply Gonze and Lee's formulas."}, "caution": "Some of these results are doubtful; see the notes after them.", "values": {"electronic_permittivity": null, "static_permittivity": null, "refractive_index": null, "birefringence": null, "lowest_optical_vibration_at_Γ_in_cm⁻¹": null, "highest_vibration_at_Γ_without_the_longitudinal_shift_in_cm⁻¹": null, "highest_vibration_at_Γ_with_the_longitudinal_shift_in_cm⁻¹": null}, "structure": {"cell": {"a": 5.822, "c": 11.715}, "sites": [["Cu", "4a", 0, 0, 0], ["In", "4b", 0, 0, 0.5], ["Se", "8d", 0.2272, 0.25, 0.125]], "relaxed_in": "PBE0", "starting_structure": "a measured one from the Crystallography Open Database"}, "notes_on_the_results": {"notes": ["Our DFT code calculated the response to a field and the vibrations at Γ by perturbation theory in PBE0, for the relaxed crystal. The force constants come from a coarser k-mesh than usual, on which soft polar vibrations come out too soft.", "This tool's values are printed only as calculated, and are too unsure to count as results. The response to a field didn't converge with the k-points of our usual mesh, nor with those of a finer one.", "Electronic permittivity ε∞, with the ions held: 7.55 in the plane of a and b and 7.47 along c, with a mean of 7.52. Well below the gap and above the vibrations, the mean gives a refractive index of 2.743, and the birefringence is 0.015, with the lower index for a field along c.", "Born charges in e, as means over directions: Cu +1.07, In +2.84, Se −1.96 (principal values −2.59, −1.75 and −1.53).", "Static permittivity, with the ions free and the cell held: 10.1 in the plane of a and b and 10.8 along c, with a mean of 10.3. Of the 2.79 that the ions add to the mean, 0.90 comes from the vibration at 204 cm⁻¹ (kinetic energy 55% Se and 43% In), 0.66 from that at 171 cm⁻¹ (54% Se and 38% Cu) and 0.58 from that at 171 cm⁻¹ (62% Se and 34% Cu). The lowest vibration that adds 0.1 or more is at 66 cm⁻¹ (41% Cu, 33% In and 26% Se), and adds 0.13. The polar vibrations' mean frequency, weighted by what each adds and taken over inverse squares, is 160 cm⁻¹.", "Optical vibrations at Γ, without the longitudinal shift, in cm⁻¹: 57* (×2), 66*, 75* (×2), 78, 131* (×2), 149, 164, 171* (×2), 171*, 174, 192, 204* (×2), 211* (×2), 211*, 214. Those marked * are infrared-active. The lowest one's kinetic energy is 49% Cu, 32% Se and 19% In, and the highest one's 67% Se and 32% In. With the field that a long polar wave brings, the highest frequency in any direction is 231 cm⁻¹."], "on_the_method": {"caveats": ["This tool's values are printed only as calculated, and are too unsure to count as results."]}}, "run_times": {"this_calculation": ["Our DFT code, PBE0 DFPT Γ-point phonons with their ground state (8 atoms, 32 k-points): 6.2 min on 16 vCPUs (Intel Xeon).", "Our DFT code, PBE0 single point (8 atoms, 36 k-points): 33 s on 16 vCPUs (AMD EPYC).", "Our DFT code, PBE0 DFPT permittivity and Born charges with their ground state (8 atoms, 36 k-points): 19 min on 16 vCPUs (Intel Xeon).", "Our DFT code, PBE0 DFPT permittivity and Born charges with their ground state (8 atoms, 147 k-points): 25 min on 32 vCPUs (AMD EPYC).", "Together these used 20 vCPU-hours."]}}